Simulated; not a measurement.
{"formula": "Ba2LaSbO6", "space_group": "R-3", "property": "Seebeck coefficient against doping and temperature", "of": {"carriers": "electrons"}, "method": {"name": "Boltzmann equation at a constant relaxation time, on r²SCAN's bands with spin–orbit coupling", "program": "The DFT code and BoltzTraP2 26.3.1"}, "notes": ["BoltzTraP2 interpolated the bands from 323 k-points that symmetry leaves distinct, and misses further points near the edges by about 1 meV.", "Each mass is that of one parabolic band with as many electrons and the same conductivity or Seebeck coefficient.", "The values without an axis are for grains of all orientations side by side.", "While one sign of carrier conducts, the coefficient depends on how the relaxation time changes with energy, and not on its length. The second set of values has scattering in proportion to the density of states, which in doped crystals missed measurements by more, nearly always falling short, and sometimes had the wrong sign.", "The highest power factor is sought among the dopings of 10¹⁷ to 10²¹ per cm³ that give the coefficient the carriers' own sign, and leave the Fermi level within 0.5 eV of the gap.", "Doping only moves the Fermi level in the static crystal's bands, which is crude at 10²¹ per cm³. Phonon drag and polarons are left out, and whether the crystal can be so doped or so heated isn't calculated.", "The remaining notes are on the crystal's structure and ground state.", "The gap in r²SCAN is typically 20 to 30% too narrow, by our tests."], "caution": "Some of these results are doubtful; see the notes after them.", "values": {"net_doping_per_cm3": [1e+18, 1e+19, 1e+20, 1e+21], "seebeck_coefficient_microvolt_per_K": {"300 K": [-553, -357, -174, -53], "600 K": [-651, -453, -260, -98], "900 K": [-704, -506, -310, -130]}, "seebeck_coefficient_with_scattering_by_density_of_states_microvolt_per_K": {"300 K": [-490, -294, -121, -14], "600 K": [-584, -387, -196, -40], "900 K": [-638, -440, -245, -69]}, "seebeck_coefficient_by_axis_microvolt_per_K": {"a": {"300 K": [-553, -357, -174, -53], "600 K": [-651, -453, -260, -98], "900 K": [-704, -506, -310, -130]}, "c": {"300 K": [-553, -357, -175, -53], "600 K": [-651, -453, -260, -98], "900 K": [-704, -506, -310, -130]}}, "conductivity_over_relaxation_time_1e18_per_ohm_m_s": {"300 K": [0.039, 0.39, 3.8, 31], "600 K": [0.035, 0.35, 3.4, 28], "900 K": [0.03, 0.29, 2.9, 24]}, "conductivity_over_relaxation_time_by_axis_1e18_per_ohm_m_s": {"a": {"300 K": [0.039, 0.39, 3.8, 31], "600 K": [0.035, 0.35, 3.4, 28], "900 K": [0.03, 0.3, 2.9, 24]}, "c": {"300 K": [0.038, 0.38, 3.7, 30], "600 K": [0.034, 0.34, 3.3, 27], "900 K": [0.029, 0.29, 2.8, 24]}}, "fermi_level_above_the_conduction_band_bottom_eV": {"300 K": [-0.1, -0.04, 0.04, 0.19], "600 K": [-0.26, -0.14, -0.01, 0.17], "900 K": [-0.45, -0.27, -0.09, 0.14]}, "conductivity_mass_in_electron_masses": {"300 K": [0.73, 0.73, 0.75, 0.92], "600 K": [0.81, 0.82, 0.83, 1.0], "900 K": [0.95, 0.96, 0.97, 1.2]}, "seebeck_mass_in_electron_masses": {"300 K": [1.6, 1.6, 1.7, 1.8], "600 K": [1.7, 1.7, 1.7, 1.8], "900 K": [1.7, 1.7, 1.7, 1.7]}, "highest_power_factor_over_relaxation_time_1e10_W_per_m_K2_s": {"300 K": 12, "600 K": 30, "900 K": 44}, "doping_at_that_power_factor_per_cm3": {"300 K": 2e+20, "600 K": 4e+20, "900 K": 6e+20}, "seebeck_coefficient_at_that_power_factor_microvolt_per_K": {"300 K": -131, "600 K": -150, "900 K": -169}, "gap_of_these_bands_eV": 4.92}, "structure": {"cell": {"a": 6.14, "c": 14.852}, "sites": [["Ba", "6c", 0, 0, 0.2517], ["La", "3a", 0, 0, 0], ["Sb", "3b", 0, 0, 0.5], ["O", "18f", 0.031, 0.4669, 0.2441]], "relaxed_in": "r²SCAN", "starting_structure": "a calculated one from the Materials Project"}, "ground_state": {"method": "r²SCAN", "program": "dft", "energy_above_hull_meV_per_atom": 0, "magnetic_order": "none"}, "notes_on_the_results": {"notes": ["The bands have a gap of 4.92 eV, against a gap of 4.91 eV without spin–orbit coupling. r²SCAN puts empty f bands too low and filled ones too high, so these results would be unreliable if the narrow f bands of La lay near a band edge, which this calculation doesn't tell.", "Within 0.3 eV of their bottom, the conduction bands have minima at the zone-boundary point k = (0, 0.5, 1) (3 valleys) and at Γ (one valley, 0.04 eV higher). Here k is in the reciprocal axes of the conventional cell. Valleys with a barrier of under 15 meV between them count as one."], "on_the_method": {"known_error": "In our only tests with gaps over 1 eV in r²SCAN, on three oxides and TiCoSb, whose gaps reach 2.2 eV, it fell short of all 14 measured coefficients, typically by a third."}}, "run_times": {"this_property": ["r²SCAN+SOC single point with band energies, 3 runs (10 atoms, 4×4×4 k-mesh): from 14 s (bands at 40 k-points) to 36 s (bands at 172 k-points) on 16 vCPUs (AMD EPYC), summing to 72 s.", "BoltzTraP2, band interpolation and Boltzmann transport (10 atoms, 18 bands, 323 irreducible k-points): 9 s on 4 vCPUs (AMD EPYC).", "BoltzTraP2, band interpolation and search for valleys (10 atoms, 18 bands, 323 irreducible k-points): 3 s on 4 vCPUs (AMD EPYC).", "Together these used 20 vCPU-minutes."]}}